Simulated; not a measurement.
{"property": "hyperfine couplings of a paramagnetic defect, as ESR and ENDOR would see them", "host": "β-Si₃N₄", "formula": "Si3N4", "defect": "C on a site of N next to an interstitial H", "symbol": "C_N–H_i", "charge": -1, "spin_S": "1/2", "lies_on": "site 2 of N's 2 kinds (3 Si at a mean 1.74 Å in the crystal)", "method": "Every coupling is calculated by DFT, and not measured, in the plane-wave PAW program VASP 6.6.1 (a patched build), with the tensors as in Szász, Hornos, Marsman and Gali (Phys. Rev. B 88, 075202). Each is under its method's name: the screened hybrid HSE06; DD-PBE0, an unscreened hybrid with a share of 1/ε∞ = 0.248 of exact exchange (with ε∞ from r²SCAN in our DFT code); the meta-GGA r²SCAN; or the GGA PBEsol. With less exact exchange a trapped carrier tends to spread further. The cell has 168 sites, on r²SCAN's lattice from our DFT code, with the Γ point alone, a cutoff of 400 eV and the PAW files C, H, N and Si_GW. The starting structure and the spin came from an earlier search over sites, shapes and spins, in r²SCAN and HSE06 in our DFT code. HSE06 relaxed it at that spin, aiming at forces under 0.05 eV/Å. Each method was then made self-consistent at that one structure and spin, from HSE06's orbitals. The contact term includes VASP's perturbative term for the core's polarisation at C and N, which VASP finds with a GGA's potential in every method. It leaves out the frozen core's polarisation at Si. The calculation is scalar-relativistic, with no spin–orbit coupling, and so has no g shift and no orbital term. It has no vibrations either. Nuclear spins, moments and abundances are from EasySpin's table, after Stone (IAEA INDC(NDS)-0658 and 0650).", "lab_check": "For nuclei other than transition-metal guests' own, the method passed its check against 73 measured couplings of 45 centres: HSE06's median error in a coupling's size was 7%, with 65 within 30%. DD-PBE0's was 7%, r²SCAN's 10% and PBEsol's 19%. HSE06's median error in 16 measured quadrupole couplings' sizes was 8%, and 58 of 71 centres had the point group of their source's model. Signs weren't checked, and many of the measured values were read from abstracts or from others' tables. Another 8 measured centres have no finished calculation.", "known_error": "In tests in HSE06 on a few centres, the largest coupling of the atom with the most spin changed by up to 7% in a cell twice as large (5 centres, in SiC, AlN, Si₃N₄ and HfO₂), by up to 3% with a higher cutoff and finer grids (9 centres), and by under 1% when relaxed further (10). In the first two of those tests, weaker couplings changed by up to 11% and 6%. All of those were at the Γ point. For five more centres in smaller cells of InGaZnO₄, In₂O₃ and ZnO, three of them at a mean-value point, the higher cutoff and finer grids changed none by over 4%. In narrower gaps the spin reaches further, and the errors are larger: for Se⁺ in Si, in PBEsol, 512 sites on a mesh changed the nearest Si's coupling by about 20%, and a weaker one by over a factor of two. Each PAW file was tested on a few small radicals or free ions, against all-electron X2C in PySCF in the same functional, with the coupling's operator by our own code. Each isotope below has VASP's error in a for the worst test with s-like spin, and for the worst with pure p or d spin, whose a comes from polarisation alone, where there was such a test. Those errors are percentages of the all-electron HSE06 value, and a positive one lies on the side away from zero. With p or d spin, much of r²SCAN's and PBEsol's difference from HSE06 in a is this error in the core's treatment, so b and the atoms' spins compare the functionals more fairly. The field gradients weren't tested in that way. Quadrupole couplings of B, Zn, Ga, Ge and In may be somewhat off. Searching 61 defects again, with three times the random moves, found a lower state at 7 of their 183 stable charges (4%).", "definitions": "Couplings are for H = S·A·I, with the state's whole spin S, and include the sign of the isotope's magnetic moment. The isotropic part a is the contact term. The axial part b is half of the dipolar principal value of largest size, so an axial tensor has a + 2b along its axis and a − b across it. At g = 2, 28.0 MHz splits a line by 1 mT. Vzz is the electric field gradient's principal value of largest size, and η is |Vxx − Vyy|/|Vzz|. In the methods other than HSE06, b and Vzz are from the principal values whose axes lie nearest to HSE06's. An atom's spin is the net spin, in electrons, of all the space that is nearer to it than to any other atom, so a vacancy's is shared among its neighbours. The parts by angular momentum are those within its PAW sphere, which misses much of a diffuse orbital and can take in some of a neighbour's. Places are in Å from the defect's middle. They and the axes are in the Cartesian frame of the primitive cell below. A small v is a vacancy.", "notes": ["In the search this charge was never the lowest, at any Fermi level in the gap, so it would be seen only out of equilibrium, as after light or irradiation."], "structure_in_HSE06": {"in_words": "One C lies on a 3-fold site of N, with 1 H at 1.11 Å and 3 Si at 1.82 Å. One H lies between the sites, with 1 C at 1.11 Å, 3 Si at 2.15 to 2.27 Å and 2 N at 2.54 Å. Those two atoms are 1.11 Å apart.", "atoms_as_element_x_y_z_spin": ["C 0.29 0.47 0.00 0.02", "H -0.29 -0.47 0.00 0.01", "Si -1.25 1.45 0.00 0.00", "Si 1.28 0.19 -1.50 0.01", "Si 1.28 0.19 1.50 0.01", "Si 2.98 2.58 1.30 0.22", "Si 2.98 2.59 -1.30 0.22"]}, "spin_on_all_atoms_by_element": {"HSE06": {"C": 0.02, "H": 0.01, "N": 0.35, "Si": 0.62}, "DD-PBE0": {"C": 0.02, "H": 0.01, "N": 0.35, "Si": 0.62}, "r²SCAN": {"C": 0.02, "H": 0.01, "N": 0.36, "Si": 0.62}, "PBEsol": {"C": 0.02, "H": 0.01, "N": 0.36, "Si": 0.61}}, "isotopes": {"¹H": {"I": "1/2", "γ/2π_MHz/T": 42.577, "natural_abundance_percent": 99.9885, "tests_on_radicals": {"with s-like spin": {"all_electron_a_in_HSE06_MHz": 1440, "VASP's_error_percent": {"HSE06": 0, "r²SCAN": 1, "PBEsol": 0}}}}, "¹³C": {"I": "1/2", "γ/2π_MHz/T": 10.708, "natural_abundance_percent": 1.07, "tests_on_radicals": {"with s-like spin": {"all_electron_a_in_HSE06_MHz": 288, "VASP's_error_percent": {"HSE06": 1, "r²SCAN": 9, "PBEsol": 5}}, "with pure p spin": {"all_electron_a_in_HSE06_MHz": 83.2, "VASP's_error_percent": {"HSE06": 5, "r²SCAN": 40, "PBEsol": 19}}, "VASP's_error_in_b_in_HSE06_percent": 3}}, "²⁹Si": {"I": "1/2", "γ/2π_MHz/T": -8.465, "natural_abundance_percent": 4.6832, "tests_on_radicals": {"with s-like spin": {"all_electron_a_in_HSE06_MHz": -416, "VASP's_error_percent": {"HSE06": 1, "r²SCAN": -5, "PBEsol": 2}}, "with pure p spin": {"all_electron_a_in_HSE06_MHz": -145, "VASP's_error_percent": {"HSE06": 3, "r²SCAN": -15, "PBEsol": 8}}, "VASP's_error_in_b_in_HSE06_percent": -1}}, "¹⁴N": {"I": "1", "γ/2π_MHz/T": 3.078, "Q_barn": 0.02044, "natural_abundance_percent": 99.632, "tests_on_radicals": {"with s-like spin": {"all_electron_a_in_HSE06_MHz": 127, "VASP's_error_percent": {"HSE06": 2, "r²SCAN": 13, "PBEsol": 5}}, "with pure p spin": {"all_electron_a_in_HSE06_MHz": 26.2, "VASP's_error_percent": {"HSE06": 6, "r²SCAN": 67, "PBEsol": 22}}, "VASP's_error_in_b_in_HSE06_percent": 3}}}, "about_the_shells": "No symmetry was imposed on the runs. The approximate point group has those of the crystal's operations that keep the nearby atoms within 0.07 Å (0.2 Å in a flexible network, if its bonds match), and the main spins and their couplings within 15%, in HSE06 or on a mesh if one was run. Spins and tensors are averaged over it, since the supercell and its k-point often have less symmetry than the defect. Where they split like nuclei by more than that, the group found is too low. A shell is the nuclei of one element that lie about as far from the defect's middle and whose principal values match within about 5% of the largest, by symmetry or by chance. Its values are their mean, and its place, neighbours and axis are those of one of them. Only the defect's own atoms, those with the most spin and the most strongly coupled are given, and none that lies nearly as close to the defect's image in the next cell. The values are for one frozen structure, whose spin can be gathered on fewer atoms than ESR finds. A real centre that hops or tunnels between like distortions shows their average, and one on another of the host's sites may differ.", "approximate_point_group": "Cs", "shells": [{"nucleus": "¹H", "count": 1, "role": "the defect's own", "place_Å": "-0.29 -0.47 0.00", "from_the_nearest_atom_with_the_most_spin_Å": 4.66, "neighbours": "1 C at 1.11 Å", "spin_on_each_atom": {"HSE06": 0.009, "DD-PBE0": 0.009, "r²SCAN": 0.01, "PBEsol": 0.012}, "spin_in_its_sphere_in_HSE06": {"s": 0.004}, "isotropic_a_MHz": {"HSE06": 14.9, "DD-PBE0": 14.9, "r²SCAN": 16.5, "PBEsol": 16.1}, "axial_b_MHz": {"HSE06": 0.85, "DD-PBE0": 0.85, "r²SCAN": 0.83, "PBEsol": 0.81}, "principal_values_in_HSE06_MHz": [16.6, 14.1, 13.9], "axis_of_b_in_HSE06": "0.71 0.70 0.00"}, {"nucleus": "¹³C", "count": 1, "role": "the defect's own", "place_Å": "0.29 0.47 0.00", "from_the_nearest_atom_with_the_most_spin_Å": 3.66, "neighbours": "1 H at 1.11 Å and 3 Si at 1.82 Å", "spin_on_each_atom": {"HSE06": 0.019, "DD-PBE0": 0.019, "r²SCAN": 0.017, "PBEsol": 0.02}, "spin_in_its_sphere_in_HSE06": {"p": -0.002}, "isotropic_a_MHz": {"HSE06": -0.21, "DD-PBE0": -0.1, "r²SCAN": 0.82, "PBEsol": -0.1}, "core's_part_of_a_in_HSE06_MHz": 0.5, "axial_b_MHz": {"HSE06": 0.4, "DD-PBE0": 0.4, "r²SCAN": 0.45, "PBEsol": 0.41}, "principal_values_in_HSE06_MHz": [-0.66, 0.58, -0.57], "axis_of_b_in_HSE06": "0.85 0.53 0.00"}, {"nucleus": "²⁹Si", "count": 1, "place_Å": "5.35 4.15 0.00", "from_the_nearest_atom_with_the_most_spin_Å": 3.12, "neighbours": "4 N at 1.70 to 1.73 Å", "spin_on_each_atom": {"HSE06": 0.031, "DD-PBE0": 0.031, "r²SCAN": 0.033, "PBEsol": 0.029}, "spin_in_its_sphere_in_HSE06": {"s": 0.013, "p": 0.016, "d": 0.002}, "isotropic_a_MHz": {"HSE06": -126, "DD-PBE0": -125, "r²SCAN": -134, "PBEsol": -129}, "axial_b_MHz": {"HSE06": -6.06, "DD-PBE0": -6.08, "r²SCAN": -6.1, "PBEsol": -5.11}, "principal_values_in_HSE06_MHz": [-138, -120, -119], "axis_of_b_in_HSE06": "0.72 0.69 0.00"}, {"nucleus": "²⁹Si", "count": 2, "place_Å": "0.62 3.79 2.93", "from_the_nearest_atom_with_the_most_spin_Å": 3.11, "neighbours": "4 N at 1.71 to 1.73 Å", "spin_on_each_atom": {"HSE06": 0.023, "DD-PBE0": 0.023, "r²SCAN": 0.025, "PBEsol": 0.026}, "spin_in_its_sphere_in_HSE06": {"s": 0.009, "p": 0.011, "d": 0.001}, "isotropic_a_MHz": {"HSE06": -90.0, "DD-PBE0": -89.5, "r²SCAN": -95.4, "PBEsol": -103}, "axial_b_MHz": {"HSE06": -3.96, "DD-PBE0": -3.97, "r²SCAN": -4.04, "PBEsol": -3.85}, "principal_values_in_HSE06_MHz": [-97.9, -86.2, -85.8], "axis_of_b_in_HSE06": "-0.61 0.01 0.79"}, {"nucleus": "²⁹Si", "count": 2, "role": "the one with the most spin in HSE06", "place_Å": "2.98 2.58 1.30", "neighbours": "4 N at 1.73 to 1.84 Å", "spin_on_each_atom": {"HSE06": 0.222, "DD-PBE0": 0.222, "r²SCAN": 0.219, "PBEsol": 0.194}, "spin_in_its_sphere_in_HSE06": {"s": 0.006, "p": 0.051, "d": 0.034}, "isotropic_a_MHz": {"HSE06": -50.5, "DD-PBE0": -50.5, "r²SCAN": -60.1, "PBEsol": -44.8}, "axial_b_MHz": {"HSE06": -20.6, "DD-PBE0": -20.6, "r²SCAN": -20.7, "PBEsol": -18.6}, "principal_values_in_HSE06_MHz": [-91.7, -30.0, -29.9], "axis_of_b_in_HSE06": "0.50 0.27 0.83"}, {"nucleus": "¹⁴N", "count": 1, "place_Å": "3.98 3.14 0.00", "from_the_nearest_atom_with_the_most_spin_Å": 1.73, "neighbours": "3 Si at 1.70 to 1.73 Å", "spin_on_each_atom": {"HSE06": 0.074, "DD-PBE0": 0.074, "r²SCAN": 0.075, "PBEsol": 0.067}, "spin_in_its_sphere_in_HSE06": {"s": 0.017, "p": 0.025}, "isotropic_a_MHz": {"HSE06": 57.1, "DD-PBE0": 57.2, "r²SCAN": 60.3, "PBEsol": 49.8}, "core's_part_of_a_in_HSE06_MHz": -0.88, "axial_b_MHz": {"HSE06": 2.24, "DD-PBE0": 2.25, "r²SCAN": 2.32, "PBEsol": 2.03}, "principal_values_in_HSE06_MHz": [61.6, 55.1, 54.7], "axis_of_b_in_HSE06": "0.96 0.28 0.00", "quadrupole_coupling_eQVzz/h_MHz": {"HSE06": -1.75, "DD-PBE0": -1.76, "r²SCAN": -1.68, "PBEsol": -1.68}, "η_in_HSE06": 0.21}, {"nucleus": "¹⁴N", "count": 2, "place_Å": "1.43 3.37 1.48", "from_the_nearest_atom_with_the_most_spin_Å": 1.74, "neighbours": "3 Si at 1.71 to 1.74 Å", "spin_on_each_atom": {"HSE06": 0.066, "DD-PBE0": 0.066, "r²SCAN": 0.065, "PBEsol": 0.062}, "spin_in_its_sphere_in_HSE06": {"s": 0.013, "p": 0.018}, "isotropic_a_MHz": {"HSE06": 43.4, "DD-PBE0": 43.5, "r²SCAN": 44.9, "PBEsol": 41.6}, "core's_part_of_a_in_HSE06_MHz": -0.5, "axial_b_MHz": {"HSE06": 1.55, "DD-PBE0": 1.56, "r²SCAN": 1.61, "PBEsol": 1.41}, "principal_values_in_HSE06_MHz": [46.5, 42.0, 41.7], "axis_of_b_in_HSE06": "-0.25 0.70 0.67", "quadrupole_coupling_eQVzz/h_MHz": {"HSE06": -2.11, "DD-PBE0": -2.11, "r²SCAN": -2.04, "PBEsol": -1.99}, "η_in_HSE06": 0.14}, {"nucleus": "¹⁴N", "count": 2, "place_Å": "2.86 0.86 1.50", "from_the_nearest_atom_with_the_most_spin_Å": 1.74, "neighbours": "3 Si at 1.71 to 1.74 Å", "spin_on_each_atom": {"HSE06": 0.042, "DD-PBE0": 0.042, "r²SCAN": 0.041, "PBEsol": 0.039}, "spin_in_its_sphere_in_HSE06": {"s": 0.004, "p": 0.009}, "isotropic_a_MHz": {"HSE06": 13.6, "DD-PBE0": 13.6, "r²SCAN": 14.9, "PBEsol": 12.0}, "core's_part_of_a_in_HSE06_MHz": -0.54, "axial_b_MHz": {"HSE06": 1.12, "DD-PBE0": 1.13, "r²SCAN": 1.19, "PBEsol": 0.93}, "principal_values_in_HSE06_MHz": [15.8, 12.5, 12.4], "axis_of_b_in_HSE06": "0.27 -0.68 0.68", "quadrupole_coupling_eQVzz/h_MHz": {"HSE06": -2.35, "DD-PBE0": -2.36, "r²SCAN": -2.32, "PBEsol": -2.18}, "η_in_HSE06": 0.09}], "agreement_between_methods": {"about": "Each is against HSE06. The overlap is 1 − Σ|s − s′|/Σ(|s| + |s′|) over all atoms, and is 1 where their spins are the same. The counts and the mean are over the shells above that have a principal value of 5 MHz or more in HSE06, and the mean is of the changes' sizes, in the principal value whose axis lies nearest to that of HSE06's largest. DD-PBE0 has nearly HSE06's share of exact exchange in this host, so their agreement is little test.", "DD-PBE0": {"overlap_of_the_atoms'_spins": 1.0, "shells_with_the_same_sign_of_a": "7 of 7", "same_strongest_shell": true, "mean_change_in_the_largest_principal_value_percent": 0}, "r²SCAN": {"overlap_of_the_atoms'_spins": 0.98, "shells_with_the_same_sign_of_a": "7 of 7", "same_strongest_shell": true, "mean_change_in_the_largest_principal_value_percent": 7}, "PBEsol": {"overlap_of_the_atoms'_spins": 0.92, "shells_with_the_same_sign_of_a": "7 of 7", "same_strongest_shell": true, "mean_change_in_the_largest_principal_value_percent": 9}}, "host_crystal": {"space_group": "P6_3/m", "primitive_cell_Å": ["0.0000 0.0000 -2.9061", "3.8027 -6.5865 0.0000", "-7.6055 0.0000 0.0000"], "supercell_matrix": [[0, 2, 1], [0, 1, -1], [-4, -1, 0]], "nearest_image_Å": 13.2}, "run_times": ["a rough start in PBEsol or PBEsol+U, an HSE06 relaxation, and the couplings in HSE06 and then in the three other methods, in VASP (169 atoms): 3,804 s on 16 vCPUs (AMD EPYC)."]}